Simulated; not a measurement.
{"formula": "Ho5YN6", "space_group": "C2/m", "property": "effective masses", "method": {"name": "r²SCAN without spin–orbit coupling or phonons, as the bare bands' conductivity masses, averaged over each edge's carriers at 300 K", "program": "Our DFT code and BoltzTraP2 26.3.1"}, "notes": ["The distance to the next band is the least at one k-point, among the states within 0.1 eV of the edge.", "Real 4f levels, which are left out, can lie within the gap, and then take the place of a band edge.", "Coordinates of k are in the reciprocal axes of the conventional cell.", "The remaining notes are on the crystal's structure and ground state.", "Ho is calculated as trivalent, with its 4f electrons held in the core, so their moment and levels are left out. Its PAW file is pslibrary's, regenerated with an added f projector that was set by agreement with VASP."], "caution": "Some of these results are doubtful; see the notes after them.", "structure": {"cell": {"a": 5.951, "b": 10.308, "c": 5.951, "beta": 109.47}, "sites": [["Ho", "2a", 0, 0, 0], ["Ho", "4g", 0, 0.3331, 0], ["Ho", "4h", 0, 0.1666, 0.5], ["Y", "2d", 0, 0.5, 0.5], ["N", "4i", 0.249, 0, 0.7508], ["N", "8j", 0.2492, 0.1673, 0.2494]], "relaxed_in": "r²SCAN", "starting_structure": "a calculated one from the Alexandria database"}, "values": {"electron_mass_mₑ": 0.2, "electron_density_of_states_mass_mₑ": 0.58, "effective_density_of_conduction_states_at_300_K_per_cm3": 1.1e+19, "conduction_bottom_at": "zone-boundary point k = (0, 1, 0)", "distance_to_the_next_conduction_band_eV": 1.55, "hole_mass_mₑ": 0.5, "hole_density_of_states_mass_mₑ": 1.2, "effective_density_of_valence_states_at_300_K_per_cm3": 3.2e+19, "valence_top_at": "Γ", "distance_to_the_next_valence_band_eV": 0.0}, "ground_state": {"method": "r²SCAN", "program": "our DFT code", "energy_above_hull_meV_per_atom": 2, "magnetic_order_without_4f_moments": "none"}, "notes_on_the_results": {"notes": ["Three bands meet at the valence top, to within 5 meV.", "HSE06 puts the conduction bottom at zone-boundary point k = (0.5, 0.5, −0.5), so the electrons' masses may differ from these.", "The gap of these bands, 0.44 eV, is well under HSE06's, 0.93, so a light band's mass is probably too light.", "The remaining notes are on the crystal's structure and ground state.", "In r²SCAN, a gap as narrow as this crystal's is often half the real one, or less."], "on_the_method": {"known_error": "These bands' gap is far from HSE06's, which our tests don't cover, and a light band's mass can then be off by a factor of two or more."}}, "run_times": {"this_property": ["Our DFT code, r²SCAN single point with band energies, 5 runs (12 atoms, 135 k-points): from 12 s (bands at 86 k-points) to 32 s (bands at 295 k-points) on 16 vCPUs (Intel Xeon), summing to 93 s.", "Our DFT code, r²SCAN single point with band energies (12 atoms, 135 k-points, bands at 1 k-point): 20 s on 4 vCPUs (Intel Xeon).", "BoltzTraP2, band interpolation and Boltzmann transport (12 atoms, 4 bands, 603 irreducible k-points): 10 s on 4 vCPUs (AMD EPYC).", "Together these used 27 vCPU-minutes."]}}